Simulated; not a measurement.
{"formula": "Ti3TaIr2", "space_group": "P4/mmm", "property": "electric field gradients and quadrupole couplings", "method": {"name": "r²SCAN", "program": "dft", "known_error": "These runs use's own PAW data, which differ from the ground state's."}, "notes": ["The gradients are for atoms at rest. Vzz is the tensor's principal value of largest size. A coupling is the size of eQVzz/h, for the isotope's tabulated quadrupole moment Q (Stone, IAEA, INDC(NDS)-0833, 2021). A site's number counts its element's sites in the structure's order.", "Spin–orbit coupling is left out, which can move the gradients at and beside Ta and Ir. In our tests it moved some heavy elements' by next to nothing, and Bi's in Bi₂Se₃ by over half."], "caution": "Some of these results are doubtful; see the notes after them.", "values": {"sites": {"Ti1": {"Vzz_1e21_V_per_m2": 0.97, "asymmetry": 0.0, "isotope": "49Ti", "quadrupole_coupling_size_MHz": 5.77, "highest_NQR_line_MHz": 1.24}, "Ti2": {"Vzz_1e21_V_per_m2": 0.32, "asymmetry": 0.0, "isotope": "49Ti", "quadrupole_coupling_size_MHz": 1.89, "highest_NQR_line_MHz": 0.405}, "Ta": {"Vzz_1e21_V_per_m2": 28.0, "asymmetry": 0.0, "isotope": "181Ta", "quadrupole_coupling_size_MHz": 2146, "highest_NQR_line_MHz": 460}, "Ir": {"Vzz_1e21_V_per_m2": -18.9, "asymmetry": 0.0, "Vzz_axis": "along c", "isotope": "191Ir", "quadrupole_coupling_size_MHz": 374, "highest_NQR_line_MHz": 187}}}, "structure": {"cell": {"a": 3.124, "c": 9.604}, "sites": [["Ti", "1a", 0, 0, 0], ["Ti", "2g", 0, 0, 0.3223], ["Ta", "1d", 0.5, 0.5, 0.5], ["Ir", "2h", 0.5, 0.5, 0.1568]], "relaxed_in": "r²SCAN", "starting_structure": "a calculated one from the Alexandria database"}, "ground_state": {"method": "r²SCAN", "program": "dft", "energy_above_hull_meV_per_atom": 85, "magnetic_order": "none"}, "notes_on_the_results": {"notes": ["By Löwdin's projections in the DFT code, Ir's d orbitals hold 8.01 electrons, and dxy + dx²−y² − (dxz + dyz)/2 − dz² is +0.02, with z along the axis of Vzz. These counts move charge from anions to cations, so they compare only between sites with like neighbours, and to about 0.03 electron. A positive imbalance makes Vzz more positive, but uneven p orbitals, which aren't counted, often outweigh it.", "The gradient at Ir is less sure than the known error says.", "At Ti1, Ti2 and Ta, a coarser mesh of k-points may change the gradient by up to a quarter, or by 0.04 × 10²¹ V/m² where it is small."]}, "run_times": {"this_property": ["r²SCAN single point with electric field gradients (6 atoms, 4,056 k-points): 1.7 min on 4 vCPUs (Intel Xeon).", "r²SCAN single point with electric field gradients on a coarser k-mesh as a check (6 atoms, 2,000 k-points): 68 s on 4 vCPUs (Intel Xeon).", "r²SCAN single point (6 atoms, 968 k-points): 14 s on 4 vCPUs (Intel Xeon).", "Together these used 12 vCPU-minutes."]}}